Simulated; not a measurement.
{"material": "amorphous Zr₅₀N₃₁Al₁₉", "nominal_atomic_percent": {"Al": 19.0, "N": 31.0, "Zr": 50.0}, "how_its_cells_were_made": "The learned potential PET-MAD-S 1.6 cooled 6 melts of about 100 atoms (starting temperature 3400 to 3700 K) at 75 to 82 K/ps, with its pressure corrected to DFT's, to 45% of their starting temperature, and then to 300 K in a few ps. VASP, in r²SCAN at one k-point, without spin, then relaxed each glass's atoms and volume at 0 K. Springs keep nitrogen atoms from pairing while a cell is hot, so a real melt might lose that nitrogen as gas. So fast a quench leaves more disorder than a real glass has, and the composition may really crystallise or unmix.", "cell": "Number 2 of 6. One cell's values scatter about the glass's.", "atoms_in_the_cell": {"Al": 19, "N": 31, "Zr": 50}, "structure": {"method": "A learned potential's quench, relaxed in r²SCAN by VASP.", "cubic_cell_side_angstrom": 11.697, "positions_angstrom": {"Al": [[11.57, 1.88, 5.29], [7.17, 0.46, 8.09], [5.28, 0.74, 10.12], [9.39, 7.13, 6.4], [7.04, 6.42, 7.85], [11.58, 2.61, 8.78], [3.0, 11.45, 9.53], [2.52, 6.3, 6.33], [7.88, 4.63, 9.91], [10.75, 9.58, 6.92], [0.35, 9.9, 9.24], [6.35, 11.17, 1.02], [9.6, 9.23, 4.47], [0.42, 10.54, 4.79], [1.77, 10.09, 0.35], [3.86, 1.6, 7.43], [5.41, 8.49, 8.39], [10.57, 4.59, 5.65], [7.51, 7.83, 4.59]], "N": [[2.45, 5.11, 2.26], [8.42, 2.28, 1.59], [3.93, 8.03, 2.03], [10.95, 6.6, 9.81], [1.47, 8.81, 4.09], [11.06, 5.27, 3.89], [7.79, 6.73, 1.24], [5.83, 3.22, 4.18], [4.21, 2.54, 1.62], [6.12, 5.39, 9.26], [2.13, 6.78, 9.91], [5.34, 5.39, 0.99], [10.14, 0.95, 11.07], [0.26, 3.13, 2.08], [2.61, 0.37, 2.81], [10.4, 1.21, 3.75], [7.22, 8.16, 8.87], [9.86, 10.2, 1.71], [6.94, 3.27, 10.78], [8.63, 8.66, 11.1], [0.8, 2.82, 10.72], [3.02, 3.39, 4.85], [3.16, 4.44, 10.85], [3.89, 3.53, 7.91], [4.9, 5.95, 4.23], [4.24, 9.31, 4.96], [9.8, 4.74, 1.43], [6.75, 3.63, 6.64], [10.79, 7.39, 1.24], [7.5, 0.65, 3.96], [4.89, 0.22, 4.71]], "Zr": [[0.62, 0.93, 2.53], [2.87, 6.96, 3.5], [7.19, 4.81, 4.84], [10.13, 5.13, 8.43], [5.9, 6.98, 2.41], [9.92, 3.29, 3.15], [1.19, 0.29, 7.37], [2.07, 3.29, 0.87], [8.15, 8.91, 1.48], [6.33, 10.47, 3.98], [7.12, 10.04, 10.13], [4.61, 4.23, 5.94], [9.36, 6.43, 2.94], [7.63, 4.4, 1.09], [3.07, 10.03, 3.18], [10.03, 10.43, 11.39], [2.95, 8.67, 9.43], [5.03, 3.54, 11.59], [11.57, 8.98, 2.37], [9.9, 0.13, 8.75], [3.62, 0.62, 0.9], [8.01, 1.46, 11.13], [4.56, 9.16, 0.37], [6.62, 7.0, 10.9], [4.44, 4.3, 2.85], [9.19, 0.29, 5.39], [0.5, 7.79, 11.17], [8.82, 2.8, 7.09], [10.62, 3.04, 0.16], [3.01, 1.26, 4.72], [4.73, 10.75, 6.61], [8.96, 0.3, 2.41], [7.69, 9.51, 6.97], [5.04, 7.53, 5.74], [6.01, 3.17, 8.58], [2.81, 2.61, 9.68], [1.75, 3.66, 6.93], [2.32, 9.06, 6.2], [0.62, 7.19, 8.1], [0.91, 4.99, 10.23], [0.18, 7.14, 4.9], [9.61, 6.26, 11.54], [3.89, 5.61, 8.91], [1.27, 4.06, 3.93], [3.29, 6.26, 0.41], [0.25, 5.62, 1.8], [6.36, 1.96, 2.53], [6.35, 1.64, 5.54], [9.41, 8.14, 9.14], [0.65, 0.69, 10.81]]}}, "density": {"method": "The volume that VASP's r²SCAN gave after the learned potential's quench.", "known_error": "Against 31 measured amorphous metals it was 3% high on average, and its root-mean-square error in a change was 9%.", "g_per_cm3": 5.72}, "resistivity": {"method": "Calculated by the Kubo–Greenwood formula, in r²SCAN without spin, by our plane-wave PAW DFT code, at 500 eV on a shifted 3×3×3 mesh. The formula's delta function is broadened to a half-width of 0.1 eV at 1/e of its height. The conductivity is averaged over the axes. The structure is VASP's relaxed one, with no thermal motion, so the temperature enters only by the Fermi function. Spin–orbit coupling, localisation beyond the cell, and a real sample's impurities, voids and surfaces are left out.", "known_error": "It narrowly missed our bar on 93 measured amorphous metals with under 40% of Mn, Fe and Co. It was about 10% low on average, and the root-mean-square error of the logarithm was 26% (32% among films), against 53% for one constant. By a split made afterwards, the 71 that are based on transition metals give 21% against 28%, with 83% of clearly different pairs in the right order, where our bar is 85%. All ten that measure over 300 µΩ cm came out at 0.4 to 0.7 of that. Only one of the 93 held nitrogen, and none was a boride or phosphide of an early transition metal.", "cautions": ["Some of these results are doubtful; see the notes after them."], "at_300_k_microohm_cm": 304.0, "at_other_broadenings_microohm_cm": {"0.05 eV": 367.0, "0.2 eV": 278.0, "0.4 eV": 261.0}, "notes_on_the_results": {"cautions": ["In this cell, the program found no broadening at which the conductivity is level at 300 K.", "Halving or doubling the broadening changes it by over a fifth, so it isn't converged.", "The ten checked alloys that were calculated at over 200 µΩ cm came out at 0.5 to 1.4 of their measured values, and mostly too low."]}}, "density_of_states": {"method": "Our sums over the same levels, in r²SCAN without spin, by our plane-wave PAW DFT code, each broadened by exp(−x²/s²) with s = 0.15 eV, and counting both spins.", "known_error": "It wasn't checked against measurements. A measured Sommerfeld coefficient is larger than the bare one, by the electrons' coupling to vibrations and spins.", "at_the_fermi_level_per_ev_and_atom": 0.43}, "run_times": ["r²SCAN ground state and Kubo–Greenwood sums in our DFT code (100 atoms): 181 s on 16 vCPUs (AMD EPYC)."]}